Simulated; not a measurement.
{"formula": "La4NiRu2", "space_group": "Fdd2", "property": "electric field gradients and quadrupole couplings", "method": {"name": "r²SCAN", "program": "our DFT code", "known_error": "In our tests on 74 crystals, 83 quadrupole couplings of various elements lay typically 10% from the measured ones, and within 25% four times in five, though small ones can be far off."}, "notes": ["The gradients are for atoms at rest. Vzz is the tensor's principal value of largest size. A coupling is the size of eQVzz/h, for the isotope's tabulated quadrupole moment Q (Stone, IAEA, INDC(NDS)-0833, 2021). A site's number counts its element's sites in the structure's order.", "The gradient at Ni is less sure than the known error says. In our repeats of gradients over 0.3 × 10²¹ V/m² that passed our other checks, our DFT code's and VASP's sizes differed by over a quarter at 17 of 48 sites of Ni and 12 of 44 of Ir, against 4% of all others."], "caution": "Some of these results are doubtful; see the notes after them.", "structure": {"cell": {"a": 12.716, "b": 12.777, "c": 8.812}, "sites": [["La", "16b", 0.0618, 0.1309, 0], ["La", "16b", 0.1205, 0.4209, 0.8463], ["Ni", "8a", 0, 0, 0.7091], ["Ru", "16b", 0.04, 0.1886, 0.2778]], "relaxed_in": "r²SCAN", "starting_structure": "a calculated one from the Alexandria database"}, "values": {"sites": {"La1": {"Vzz_1e21_V_per_m2": 13.1, "asymmetry": 0.63, "Vzz_axis": "towards a neighbouring Ru", "isotope": "139La", "quadrupole_coupling_size_MHz": 65.4, "highest_NQR_line_MHz": 13.4}, "La2": {"Vzz_1e21_V_per_m2": 12.6, "asymmetry": 0.21, "Vzz_axis": "towards a neighbouring Ru", "isotope": "139La", "quadrupole_coupling_size_MHz": 62.9, "highest_NQR_line_MHz": 13.4}, "Ni": {"Vzz_1e21_V_per_m2": -4.45, "asymmetry": 0.53, "isotope": "61Ni", "quadrupole_coupling_size_MHz": 17.4, "highest_NQR_line_MHz": 9.12}, "Ru": {"Vzz_1e21_V_per_m2": -9.53, "asymmetry": 0.16, "isotope": "101Ru", "quadrupole_coupling_size_MHz": 106, "highest_NQR_line_MHz": 31.7}}}, "ground_state": {"method": "r²SCAN", "program": "our DFT code", "energy_above_hull_meV_per_atom": 84, "magnetic_order": "none"}, "notes_on_the_results": {"notes": ["At Ni and Ru, a coarser mesh of k-points may change the gradient by up to a quarter, or by 0.04 × 10²¹ V/m² where it is small.", "The remaining notes are on the crystal's structure and ground state.", "The crystal's relaxation began in space group Cc with 14 atoms in the primitive cell, and ended within 0.03 Å of the higher symmetry of space group Fdd2."]}, "run_times": {"this_property": ["Our DFT code, r²SCAN single point with electric field gradients, 2 runs (14 atoms): 48 s (500 k-points) and 78 s (256 k-points) on 16 vCPUs."]}}